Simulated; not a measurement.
{"formula": "MnRhPdPt", "space_group": "Pmmm", "property": "magnetocrystalline anisotropy and orbital moments", "method": {"name": "r²SCAN with spin–orbit coupling, in the projected form, by second variation, summed by tetrahedra", "program": "dft", "known_error": "On 20 ferromagnetic metals in our tests, given their measured structures and orders, it had the measured easy direction for 16 and the anisotropy constant within a factor of two for 10, but another order can reverse its sign. r²SCAN has no unique form for spins that can tilt. On 60 random magnets with small cells, in the DFT code but with smearing, older PAW data and coarser k-meshes, the spin–orbit part in its multicollinear form, which we trust less, differed from the projected form's by a median of 21%, and had the other sign for 6. In the projected form, second variation came within 10% of self-consistent runs for 56 of the 58 of those that had both."}, "notes": ["With so heavy an element, second variation can be a third off a self-consistent result.", "The anisotropy is for 0 K, and includes the dipolar energy. We haven't tested the orbital moments against measurements.", "The remaining notes are on the crystal's structure and ground state.", "r²SCAN can give a metal moments that are too large, or that the real one lacks, and can choose the wrong order."], "structure": {"cell": {"a": 3.865, "b": 3.834, "c": 3.909}, "sites": [["Mn", "1a", 0, 0, 0], ["Rh", "1f", 0.5, 0.5, 0], ["Pd", "1d", 0.5, 0, 0.5], ["Pt", "1g", 0, 0.5, 0.5]], "relaxed_in": "r²SCAN", "starting_structure": "a calculated one from the Open Quantum Materials Database"}, "values": {"anisotropy_constant_MJ_per_m3": 2.63, "anisotropy_energy_meV_per_magnetic_atom": 0.95, "easy_axis": "c", "hard_axis": "b", "direction_is_clear_of_the_k_point_error": true, "orbital_moments_μB": {"spins along c": {"Mn": 0.025}, "spins along a": {"Mn": 0.031}}}, "ground_state": {"method": "r²SCAN", "program": "dft", "energy_above_hull_meV_per_atom": 56, "magnetic_order": "antiferromagnetic"}, "notes_on_the_results": {"notes": ["In the calculated order, spins are opposed in all of the Mn–Mn pairs at 3.83 Å and in all at 3.87 Å. The real crystal's pattern can be another.", "Spin–orbit coupling is added to the collinear state by second variation. In r²SCAN the spin moments within atomic spheres are Mn ±4.03 μB.", "The easiest direction is c. Spins along a cost 0.95 meV per magnetic atom more, and along b, the hardest, 1.01. The barrier between the first two is K = 2.63 MJ/m³, to within about 0.13 from the k-points and how they are summed.", "In meV per magnetic atom, the energy along a less that along c is made of +0.84 from spin–orbit coupling in second variation with smearing, +0.06 from removing the smearing and +0.05 from the dipolar fields between the atoms (without a sample's shape). Half the change in each element's spin–orbit energy is Mn −0.18, Rh −0.06, Pd +0.14, Pt +0.77. That splits what two elements cause together equally between them, and would add up to the first part if second order were exact.", "Orbital moments are means over a site's atoms, projected on orthogonalised (Löwdin) atomic orbitals, in second variation, and positive where parallel to the atom's spin.", "The dipolar part is summed over the spin density of the run without spin–orbit coupling. It leaves out each atom's field on itself, taking an atom to be all the points that lie nearest to it.", "In its projected form, r²SCAN sees the spin density only along the direction that is being tested, so a tilt of the spins away from that direction has no exchange field.", "The finest k-mesh has 3,456 points. The directions' energies are summed on it by tetrahedra, which have no smearing but converge more slowly with the k-mesh. The density, the spin and orbital moments and the elements' shares have a Gaussian smearing of 0.1 eV. The PAW data and the cutoff, of 627 eV, are the defaults of the DFT code."]}, "run_times": {"this_property": ["r²SCAN single point (8 atoms, 432 k-points, spin-polarised): 20 s on 8 vCPUs (Intel Xeon).", "NumPy and SciPy, dipolar sum over the spin density: 2 s on 8 vCPUs (Intel Xeon).", "r²SCAN single point with force-theorem magnetic anisotropy, continued from the converged state (8 atoms, 432 k-points, 3,456-point k-mesh for the non-self-consistent bands, spin-polarised): 3.3 min on 8 vCPUs (Intel Xeon).", "Together these used 29 vCPU-minutes."]}}